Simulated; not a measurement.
{"formula": "Sc3MgN", "space_group": "Pm", "property": "orbital make-up of the electronic states", "method": {"name": "r²SCAN, with Löwdin's projections of the states", "program": "our DFT code", "known_error": "In our tests on 61 crystals, our DFT code and VASP agreed within 0.05 eV on a centre and 1 point on a share nine times in ten, but another choice of orbitals often changes a share by 10 to 60% of itself, and typically moves a centre by 0.1 eV, or by 0.3 for an early metal's d and 0.7 for a metal's p."}, "notes": ["Our DFT code projects the states on free atoms' orbitals, made orthogonal by Löwdin's method, and our own script averages over energy, so counts and shares are approximate.", "A shell's centre is the mean energy of the middle 80% of its filled states, over all its element's atoms, and its marks are the means around their 10% and 90% points. Its count includes its share of the bonds, so a formally empty shell has one too.", "What a shell has below the lowest energy that is counted, as in the 2s bands of N, O and F, is left out, so its count can be short.", "Energies are from the Fermi level, and states are counted down to −12 eV. A shell may have gaps between its marks, so its centre is a mean and needn't be a level. Weight in a distant band can pull a mark far out, and the centre too.", "Densities of states are of both spins, and are converged to about 5%, except beside narrow peaks and in dips. Those at the Fermi level are averaged over about 0.1 eV, so beside a steep edge they take in its tail.", "The rest of the states lies in shells that aren't named, such as most elements' outer s, or in no orbital, as between the atoms. Most metals' empty p shells aren't projected on, so their neighbours' counts and shares take in part of that weight.", "The d shell of Sc is wide enough to take in part of the neighbours' states, so its weight in the filled states and at the Fermi level can be too high.", "The remaining notes are on the crystal's structure and ground state.", "r²SCAN can give a metal moments that are too large, or that the real one lacks, and can choose the wrong order."], "caution": "The crystal's structure or ground state is in some doubt; see the notes after the results.", "values": {"filled_shells": {"Sc 3d": {"electrons_per_atom": 1.8, "centre_eV": -1.57, "lower_mark_eV": -4.5, "upper_mark_eV": -0.2}, "N 2p": {"electrons_per_atom": 4.2, "centre_eV": -4.27, "lower_mark_eV": -5.2, "upper_mark_eV": -3.4}}, "states_at_the_fermi_level_per_eV_per_atom": 0.65, "mean_states_per_eV_per_atom_in_ranges_from_the_fermi_level": {"−1.5 to 0 eV": 0.66, "−0.3 to 0 eV": 0.74, "0 to 0.3 eV": 0.78, "0 to 1.5 eV": 0.82}, "shares_at_the_fermi_level_percent": {"Sc 3d": 82, "N 2p": 1, "the rest": 17}, "states_at_the_fermi_level_per_eV_per_atom_of_its_element": {"Sc 3d": 0.88, "N 2p": 0.044}}, "structure": {"cell": {"a": 5.589, "b": 3.229, "c": 10.73, "beta": 99.17}, "sites": [["Sc", "1a", 0, 0, 0], ["Sc", "1a", 0.183, 0, 0.5088], ["Sc", "1a", 0.5906, 0, 0.7372], ["Sc", "1b", 0.087, 0.5, 0.7375], ["Sc", "1b", 0.6866, 0.5, 0.506], ["Sc", "1b", 0.9265, 0.5, 0.2428], ["Mg", "1a", 0.4177, 0, 0.2485], ["Mg", "1b", 0.4998, 0.5, 0.9972], ["N", "1a", 0.886, 0, 0.6234], ["N", "1b", 0.3899, 0.5, 0.6268]], "relaxed_in": "r²SCAN", "starting_structure": "a calculated one from the Alexandria database"}, "ground_state": {"method": "r²SCAN", "program": "our DFT code", "energy_above_hull_meV_per_atom": 74, "magnetic_order": "ferromagnetic", "kind_of_order_is_decided_in_this_method": false}, "notes_on_the_results": {"notes": ["Within 1.5 eV of the Fermi level the density of states, per eV and atom and averaged over about 0.1 eV, is highest (0.96) at +1.20 eV. Within 1.5 eV of the Fermi level it is lowest (0.40) at the lower end of that range.", "The remaining notes are on the crystal's structure and ground state.", "The crystal lies 74 meV per atom above another structure of this formula, one from Alexandria in space group Pm-3m.", "The magnetic order is undecided, since the lowest states are too close to rank with confidence."]}, "run_times": {"this_property": ["Our DFT code, r²SCAN single point with density of states, 2 runs (10 atoms, 1,680-point k-mesh for the density of states, spin-polarised): 3.1 min (308 k-points) and 5.3 min (850 k-points) on 16 vCPUs."]}}